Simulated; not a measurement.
{"formula": "InAsSe3", "space_group": "C2/m", "property": "point defect", "of": {"defect": "Se on In's site"}, "method": {"name": "r²SCAN+rVV10 supercell at one k-point, searched from several starting structures in PBEsol, corrected for its size, and set against HSE06's band edges", "program": "VASP 6.6.1, with our DFT code for the band edges and the permittivity, and pydefect 0.10.1 for the correction", "known_error": "This sort of defect wasn't checked systematically, but donors' levels deeper than 0.1 eV were 0.4 eV from measured ones on average, and anion vacancies' 0.6 eV, and localised holes were up to 0.8 eV too deep; formation energies were 0.5 eV off for Schottky and Frenkel pairs, nearly all in halides, and a like calculation of neutral oxygen vacancies was 0.8 eV off."}, "caution": "Some of these results are doubtful; see the notes after them.", "values": {"host_band_gap_eV": 0.88, "stable_charges": [1, 0, -1], "transition_levels": [{"charges": "+1/0", "above_valence_band_eV": null, "below_conduction_band_eV": null}, {"charges": "0/-1", "above_valence_band_eV": 0.35, "below_conduction_band_eV": 0.53, "kind": "hole localised at the defect"}], "formation_energy_with_fermi_level_at_valence_band_top_eV": {"+1": 0.27, "0": 0.34, "-1": 0.7}, "formation_energy_with_fermi_level_in_mid_gap_eV": 0.26, "growth_for_these_energies": {"favours_the_defect": "most", "chemical_potentials_from_elements_at_0_K_eV": {"Se": 0.0, "In": -1.69}, "in_equilibrium_with": ["the phases into which the crystal would decompose, in its place", "elemental Se", "solid In₂Se₃ (structure by analogy)"]}, "opposite_growth": {"chemical_potentials_from_elements_at_0_K_eV": {"Se": -0.23, "In": -1.34}, "in_equilibrium_with": ["the phases into which the crystal would decompose, in its place", "elemental As", "solid As₂Se₃ from the Materials Project", "solid In₂Se₃ (structure by analogy)"], "adds_to_formation_energy_eV": 0.57}, "unpaired_electrons": {"+1": 0, "0": 1, "-1": 0}}, "structure": {"cell": {"a": 16.908, "b": 3.679, "c": 10.614, "beta": 117.26}, "sites": [["In", "4i", 0.1568, 0, 0.3894], ["As", "4i", 0.441, 0, 0.2337], ["Se", "4i", 0.1451, 0, 0.9233], ["Se", "4i", 0.3182, 0, 0.4097], ["Se", "4i", 0.4313, 0, 0.8148]], "relaxed_in": "r²SCAN+rVV10", "starting_structure": "a calculated one from the Alexandria database"}, "ground_state": {"method": "r²SCAN+rVV10", "program": "our DFT code", "energy_above_hull_meV_per_atom": 102, "magnetic_order": "none"}, "notes_on_the_results": {"notes": ["Charges from +3 to −1 were calculated, in a supercell of 50 atoms whose images lie 10.6 Å apart. There, at one mean-value k-point, away from Γ, VASP relaxed 18 defect structures with PBEsol, and then, with r²SCAN+rVV10, the best at each charge that the defect held. A relaxation stops, often at its first step in the second functional, once it is predicted to gain under 4 meV more in the first or 8 meV in the second, and that gain is counted. One that runs out of steps may have up to 50 meV left. The size correction (after Kumagai and Oba) uses a static permittivity of 5.8 to 12.4 by axis, from our DFT code's perturbation theory with r²SCAN. That functional gives this crystal a direct gap of only 0.45 eV, so the permittivity is a rough one, from a coarse k-mesh that avoids the points of high symmetry.", "Aligned by the mean electrostatic potential, HSE06's valence-band top lies 0.20 eV below r²SCAN+rVV10's, and its conduction-band bottom 0.29 eV above r²SCAN+rVV10's, whose gap is 0.39 eV with the supercell's settings. Unless it is said below, a deep level stays put while those edges move, so its depth changes by that edge's shift.", "The level (+1/0) isn't settled, since if the localised hole comes out too deep, it comes out too near the valence band. The crossing (+1/−1) doesn't depend on that, and lies 0.21 eV above the valence-band top. At the level (0/−1) the hole is localised on a pair of Se that were 3.60 Å apart. Its energy is taken from the orbital that it empties, in the distorted cell with that orbital filled, since r²SCAN would spread it out, and moves with the valence-band top from r²SCAN to HSE06. In our tests holes that spread this far over their neighbours came out 0.2 to 0.3 eV too deep in a cell of the usual size.", "At a charge of +1, it has 5 Se at 2.36 to 2.75 Å, where In had 5 Se at 2.64 to 2.71 Å, and lies 0.4 Å off the site, and one Se atom has moved 0.7 Å towards the defect's site. At a charge of −1, it has 4 Se at 2.58 to 2.70 Å, where In had 5 Se at 2.64 to 2.71 Å (of which 1 Se is now 4.02 Å away), and lies 0.5 Å off the site, and one Se atom has moved 1.0 Å away from the defect's site. At a charge of 0 the defect has the localised hole. It is shared by two Se, which close from 3.60 to 3.40 Å and hold 33% and 21% of its orbital.", "These energies put the crystal 102 meV per atom above its competing phases of other formulas, so it is taken as level with them, which narrows the chemical potentials' range or fixes them.", "The following capture's numbers are only for information, and aren't settled, since the carrier is loosely trapped, and in GaN such a one's emission came out 0.8 eV too low. At a charge of 0 the defect can capture an electron from the conduction-band bottom, which frees 0.52 eV. The atoms then move, by 6.0 amu^½ Å in mass-weighted distance, and give 0.44 eV to phonons, so the emission peaks at 0.08 eV. Of that relaxation, 0.08 eV is the correction for the cell's size, mostly for the ions' polarisation beyond it. The motion and its forces are only those within the cell. By the forces that set off that motion, the phonons' mean energy is 16 meV, and so the Huang–Rhys factor is 27. That makes the band 0.20 eV wide at half its height in the cold, and 0.36 eV at 300 K. The two states' parabolas cross 0.00 eV up, which is the classical barrier to capture without light. Any error in HSE06's gap passes into these energies.", "These numbers aren't settled, and are only for information. Counted from the valence-band top, the runs put the level (+1/0) at 0.07 eV.", "With the Fermi level less than 0.18 eV below the conduction-band bottom its energy is below zero, so it would form until it had pushed the Fermi level back. No growth is in equilibrium with so unstable a crystal. Its own atoms' chemical potentials are on average 0.10 eV higher than those that are used, and one element's may be many times that, which would shift the formation energies, but not the levels.", "The charge 0 is stable by only 0.14 eV, which is within this method's error, so it may not be stable at all. Only the nearest neighbours are listed, so longer bonds may be left out.", "The remaining notes are on the crystal's structure and ground state.", "In r²SCAN+rVV10, a gap as narrow as this crystal's is often half the real one, or less."]}, "run_times": {"this_property": ["Our DFT code, r²SCAN single point, 2 runs (10 atoms): 11 s (36 k-points) and 21 s (144 k-points) on 4 vCPUs (AMD EPYC).", "Our DFT code, r²SCAN single point with band energies, 2 runs (10 atoms, 81 k-points): 9 s (bands at 52 k-points) and 15 s (bands at 132 k-points) on 16 vCPUs (AMD EPYC).", "Our DFT code, r²SCAN single point with band energies, 3 runs (10 atoms, 81 k-points, bands at 10 k-points): 13 to 17 s each on 4 vCPUs (AMD EPYC), summing to 44 s.", "Our DFT code, HSE06 single point with band energies (10 atoms, 81 k-points, bands at 8 k-points): 4.2 min on 16 vCPUs (AMD EPYC).", "Our DFT code, r²SCAN single point with band energies (10 atoms, 81 k-points, bands at 4 k-points): 19 s on 4 vCPUs (Intel Xeon).", "Our DFT code, r²SCAN DFPT permittivity and Born charges with their ground state (10 atoms, 36 k-points): 2.7 min on 16 vCPUs (AMD EPYC).", "Our DFT code, r²SCAN DFPT Γ-point phonons with their ground state (10 atoms, 36 k-points): 16 min on 16 vCPUs (Intel Xeon).", "pydefect, finite-size charge corrections, 23 runs: 3 to 4 s each on 4 vCPUs (AMD EPYC), summing to 73 s.", "Its runs, timed or not, include those on the perfect crystal, and any on an element, but not those behind its hull of competing phases."]}}